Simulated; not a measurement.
{"material": "Pd(001) on HfGeO₄(001) (scheelite structure)", "family": "metal films on oxides and halides", "design": {"metal": "Pd(001)", "substrate": "HfGeO4(001)"}, "interface": "Pd(001) on HfGeO₄(001) (scheelite structure)", "metal_structure": "fcc", "model": "A clean film on a clean face, at 0 K. It is strained to a common cell with at least six of its atoms to a layer, and never to a smaller one or a multiple of that, even where the two lattices match, so it usually meets the face at many different sites. The work of adhesion is the work to part them, or twice the metal's surface energy if that is less. The contact angle follows from it by the Young–Dupré equation.", "method": "r²SCAN+rVV10 with PAW at 450 eV, in the DFT code. The learned potential PET-MAD searched for the face's reconstruction and the film's placing, and DFT relaxed the lowest that it found, with the ceramic's lower half held and the film's outer layers rigid. There is no dipole correction. Each material's crystal and surface energy, and an insulator's band edges, were calculated once beforehand, and aren't among this design's timed runs.", "check_against_measurements": {"summary": "The work of adhesion was compared with published wetting, mostly read at second hand (Harding 1970, Ogino 1973, Li 1992, Gladkikh 2015, and others). Nearly all is of liquid drops, whose works were divided by 0.78, the median ratio of the liquids' measured tensions to the calculated surface energies. On 46 pairs, changes were 0.73 J/m² off, against 0.84 for predicting none, but changes of substrate alone were no better than predicting none, and Fe, Co and Ni on silica came out about 1 J/m² too low. So the least change is supported only for a change of metal. A single contact angle, fitted to all pairs, does better, at 0.60. Pairs that reacted in the laboratory were left out, though some are allowed here, such as Ti on MgO. The angle was not scored, and the height and the barrier are unchecked. Three pairs that were found later, on Y₂O₃ and BaTiO₃, were missed by 0.4 to 0.6 J/m², and leave those figures nearly as they are. Only 16 of the listed crystals were compared, so the rest are unchecked, as are films of Sb, Bi and compounds.", "properties": {"work of adhesion": {"bar": "missed, with an error in a change of 0.73 J/m² where at most 0.45 was allowed, and 73% of signs right where 80% were needed", "least_change_taken_as_resolved": "0.8 J/m²"}}, "failed": {"a work of adhesion's change between two substrates": "an error in a change of 0.68 J/m², against a bar of 0.45 and 0.60 for predicting no change"}}, "work_of_adhesion_J_per_m2": 1.08, "work_to_part_J_per_m2": 1.08, "work_to_part_before_sides_relax_J_per_m2": 1.41, "work_to_part_by_PET_MAD_J_per_m2": 0.66, "given_back_as_sides_relax_J_per_m2": {"film": 0.03, "ceramic": 0.3}, "contact_angle_degrees": 119, "metal_surface_energy_J_per_m2": 2.1, "ceramic_surface_energy_mean_of_both_faces_J_per_m2": 1.44, "first_layer_above_highest_ceramic_atom_angstrom": 2.02, "first_layer_to_nearest_ceramic_atom": {"Pd–O": {"least_angstrom": 2.16, "mean_angstrom": 2.45, "film_atoms": 13, "film_atoms_near_the_least": 7, "near_means_within_angstrom": 0.35}, "Pd–Hf": {"least_angstrom": 2.94, "mean_angstrom": 3.53, "film_atoms": 13, "film_atoms_near_the_least": 4, "near_means_within_angstrom": 0.35}, "Pd–Ge": {"least_angstrom": 2.4, "mean_angstrom": 3.32, "film_atoms": 13, "film_atoms_near_the_least": 1, "near_means_within_angstrom": 0.35}}, "in_the_top_angstrom_of_a_cell_of_the_bare_face": "2 O, 1 Ge and 1 Hf", "area_angstrom2": 93.9, "film_principal_strains": [-0.0232, -0.0232], "angle_as_laid_between_film_shortest_in_plane_bond_and_face_shortest_repeat_degrees": 33.7, "k_mesh": [3, 3, 1], "electron_barrier_with_HSE06_edges_eV": 2.33, "ceramic_HSE06_gap_on_its_mesh_eV": 6.27, "barrier_range_over_the_middle_atoms_eV": 0.29, "barrier_definition": "The bulk's HSE06 conduction edge, lined up on the electrostatic potential at the slab's middle atoms, less the slab's r²SCAN+rVV10 Fermi level. The range is the span of those atoms' line-ups. That span is between single sites of a thin, relaxed slab, and isn't the mean's error. In 173 test designs the innermost atoms alone moved the mean by at most about 0.25 eV.", "bulk_HSE06_and_r2SCAN_edges_seconds_on_16_CPUs": 67, "crystals": ["HfGeO₄ is indexed in I41/a, with a = 4.846 Å, c = 10.479 Å, as DFT relaxed it. It started from the Crystallography Open Database's entry 1001684, which PET-MAD relaxed first."], "structure_relaxed_by_PET_MAD": {"cell_angstrom": [[9.691, 0.0, 0.0], [0.0, 9.691, 0.0], [0.0, 0.0, 28.764]], "elements": ["O", "O", "O", "O", "O", "O", "O", "O", "Hf", "Hf", "Hf", "Hf", "Ge", "Ge", "Ge", "Ge", "O", "O", "O", "O", "O", "O", "O", "O", "O", "O", "O", "O", "O", "O", "O", "O", "Ge", "Ge", "Ge", "Ge", "Hf", "Hf", "Hf", "Hf", "O", "O", "O", "O", "O", "O", "O", "O", "O", "O", "O", "O", "O", "O", "O", "O", "Hf", "Hf", "Hf", "Hf", "Ge", "Ge", "Ge", "Ge", "O", "O", "O", "O", "O", "O", "O", "O", "O", "O", "O", "O", "O", "O", "O", "O", "Hf", "Hf", "Hf", "Hf", "Ge", "Ge", "Ge", "Ge", "O", "O", "O", "O", "O", "O", "O", "O", "Pd", "Pd", "Pd", "Pd", "Pd", "Pd", "Pd", "Pd", "Pd", "Pd", "Pd", "Pd", "Pd", "Pd", "Pd", "Pd", "Pd", "Pd", "Pd", "Pd", "Pd", "Pd", "Pd", "Pd", "Pd", "Pd", "Pd", "Pd", "Pd", "Pd", "Pd", "Pd", "Pd", "Pd", "Pd", "Pd", "Pd", "Pd", "Pd", "Pd", "Pd", "Pd", "Pd", "Pd", "Pd", "Pd", "Pd", "Pd", "Pd", "Pd", "Pd", "Pd"], "positions_angstrom": [[1.046, 1.183, 5.5], [1.046, 6.029, 5.5], [5.892, 1.183, 5.5], [5.892, 6.029, 5.5], [3.799, 3.662, 5.5], [3.799, 8.507, 5.5], [8.645, 3.662, 5.5], [8.645, 8.507, 5.5], [2.423, 4.845, 6.467], [2.423, 9.691, 6.467], [7.268, 4.845, 6.467], [7.268, 9.691, 6.467], [0.0, 2.422, 6.219], [0.0, 7.268, 6.219], [4.846, 2.422, 6.219], [4.846, 7.268, 6.219], [1.24, 3.304, 7.172], [1.24, 8.15, 7.172], [6.086, 3.304, 7.172], [6.086, 8.15, 7.172], [3.606, 1.541, 7.172], [3.606, 6.387, 7.172], [8.451, 1.541, 7.172], [8.451, 6.387, 7.172], [3.52, 4.006, 8.188], [3.52, 8.852, 8.188], [8.366, 4.006, 8.188], [8.366, 8.852, 8.188], [1.326, 0.839, 8.188], [1.326, 5.685, 8.188], [6.171, 0.839, 8.188], [6.171, 5.685, 8.188], [9.691, 9.691, 9.004], [9.691, 4.846, 9.004], [4.846, 9.691, 9.004], [4.846, 4.846, 9.004], [2.423, 2.423, 9.004], [2.423, 7.268, 9.004], [7.268, 2.423, 9.004], [7.268, 7.268, 9.004], [4.01, 1.3, 9.866], [4.01, 6.145, 9.866], [8.856, 1.3, 9.866], [8.856, 6.145, 9.866], [0.836, 3.546, 9.866], [0.836, 8.392, 9.866], [5.682, 3.546, 9.866], [5.682, 8.392, 9.866], [1.591, 1.311, 10.816], [1.583, 6.18, 10.858], [6.411, 1.308, 10.794], [6.448, 6.152, 10.803], [3.252, 3.536, 10.818], [3.261, 8.356, 10.856], [8.125, 3.539, 10.799], [8.09, 8.384, 10.8], [9.705, 2.444, 11.623], [9.672, 7.301, 11.617], [4.833, 2.404, 11.622], [4.862, 7.233, 11.614], [2.404, 9.674, 11.655], [2.434, 4.86, 11.659], [7.225, 9.686, 11.629], [7.314, 4.853, 11.638], [3.726, 0.806, 12.505], [3.769, 5.684, 12.481], [8.523, 0.892, 12.448], [8.618, 5.71, 12.504], [1.114, 4.042, 12.514], [1.072, 8.853, 12.48], [6.011, 3.961, 12.455], [5.917, 8.829, 12.49], [1.148, 1.588, 13.474], [1.258, 6.407, 13.809], [5.978, 1.548, 13.483], [6.017, 6.393, 13.434], [3.697, 3.258, 13.473], [3.577, 8.131, 13.796], [8.554, 3.307, 13.498], [8.514, 8.149, 13.427], [9.617, 9.757, 14.126], [9.751, 4.867, 14.263], [4.788, 9.663, 14.23], [4.903, 4.791, 14.129], [2.423, 2.419, 14.402], [2.416, 7.276, 14.895], [7.258, 2.432, 14.331], [7.271, 7.267, 14.322], [1.455, 3.659, 15.208], [1.186, 8.724, 15.216], [6.285, 3.647, 15.188], [6.322, 8.53, 15.124], [3.415, 1.186, 15.198], [3.65, 5.838, 15.227], [8.222, 1.202, 15.176], [8.219, 6.021, 15.148], [15.774, 8.091, 17.212], [9.919, 8.862, 17.151], [7.629, 10.334, 17.249], [13.587, 9.62, 17.176], [11.324, 11.113, 17.34], [9.107, 12.611, 17.298], [6.881, 14.104, 17.252], [15.09, 11.836, 17.302], [12.849, 13.321, 17.33], [10.592, 14.834, 17.21], [8.403, 6.668, 17.217], [14.295, 15.556, 17.159], [12.112, 7.361, 17.313], [6.464, 6.272, 19.235], [10.228, 6.977, 19.278], [8.032, 8.461, 19.232], [13.977, 7.787, 19.267], [11.725, 9.225, 19.308], [9.486, 10.7, 19.297], [7.254, 12.222, 19.303], [15.493, 9.976, 19.273], [13.232, 11.46, 19.31], [10.959, 12.979, 19.315], [8.706, 14.471, 19.282], [14.701, 13.728, 19.296], [12.475, 15.218, 19.315], [15.823, 8.122, 21.318], [9.859, 8.867, 21.318], [7.623, 10.358, 21.318], [13.587, 9.613, 21.318], [11.35, 11.104, 21.318], [9.114, 12.595, 21.318], [6.877, 14.086, 21.318], [15.078, 11.849, 21.318], [12.841, 13.34, 21.318], [10.605, 14.831, 21.318], [8.368, 6.631, 21.318], [14.332, 15.576, 21.318], [12.096, 7.376, 21.318], [6.505, 6.258, 23.264], [10.232, 7.003, 23.264], [7.996, 8.494, 23.264], [13.959, 7.749, 23.264], [11.723, 9.24, 23.264], [9.486, 10.731, 23.264], [7.25, 12.222, 23.264], [15.45, 9.985, 23.264], [13.214, 11.476, 23.264], [10.978, 12.967, 23.264], [8.741, 14.458, 23.264], [14.705, 13.713, 23.264], [12.468, 15.204, 23.264]]}, "structure_relaxed_by_DFT": {"cell_angstrom": [[9.691, 0.0, 0.0], [0.0, 9.691, 0.0], [0.0, 0.0, 28.764]], "elements": ["O", "O", "O", "O", "O", "O", "O", "O", "Hf", "Hf", "Hf", "Hf", "Ge", "Ge", "Ge", "Ge", "O", "O", "O", "O", "O", "O", "O", "O", "O", "O", "O", "O", "O", "O", "O", "O", "Ge", "Ge", "Ge", "Ge", "Hf", "Hf", "Hf", "Hf", "O", "O", "O", "O", "O", "O", "O", "O", "O", "O", "O", "O", "O", "O", "O", "O", "Hf", "Hf", "Hf", "Hf", "Ge", "Ge", "Ge", "Ge", "O", "O", "O", "O", "O", "O", "O", "O", "O", "O", "O", "O", "O", "O", "O", "O", "Hf", "Hf", "Hf", "Hf", "Ge", "Ge", "Ge", "Ge", "O", "O", "O", "O", "O", "O", "O", "O", "Pd", "Pd", "Pd", "Pd", "Pd", "Pd", "Pd", "Pd", "Pd", "Pd", "Pd", "Pd", "Pd", "Pd", "Pd", "Pd", "Pd", "Pd", "Pd", "Pd", "Pd", "Pd", "Pd", "Pd", "Pd", "Pd", "Pd", "Pd", "Pd", "Pd", "Pd", "Pd", "Pd", "Pd", "Pd", "Pd", "Pd", "Pd", "Pd", "Pd", "Pd", "Pd", "Pd", "Pd", "Pd", "Pd", "Pd", "Pd", "Pd", "Pd", "Pd", "Pd"], "positions_angstrom": [[1.046, 1.183, 5.5], [1.046, 6.029, 5.5], [5.892, 1.183, 5.5], [5.892, 6.029, 5.5], [3.799, 3.662, 5.5], [3.799, 8.507, 5.5], [8.645, 3.662, 5.5], [8.645, 8.507, 5.5], [2.423, 4.845, 6.467], [2.423, 9.691, 6.467], [7.268, 4.845, 6.467], [7.268, 9.691, 6.467], [0.0, 2.422, 6.219], [0.0, 7.268, 6.219], [4.846, 2.422, 6.219], [4.846, 7.268, 6.219], [1.24, 3.304, 7.172], [1.24, 8.15, 7.172], [6.086, 3.304, 7.172], [6.086, 8.15, 7.172], [3.606, 1.541, 7.172], [3.606, 6.387, 7.172], [8.451, 1.541, 7.172], [8.451, 6.387, 7.172], [3.52, 4.006, 8.188], [3.52, 8.852, 8.188], [8.366, 4.006, 8.188], [8.366, 8.852, 8.188], [1.326, 0.839, 8.188], [1.326, 5.685, 8.188], [6.171, 0.839, 8.188], [6.171, 5.685, 8.188], [9.691, 9.691, 9.004], [9.691, 4.846, 9.004], [4.846, 9.691, 9.004], [4.846, 4.846, 9.004], [2.423, 2.423, 9.004], [2.423, 7.268, 9.004], [7.268, 2.423, 9.004], [7.268, 7.268, 9.004], [4.01, 1.3, 9.866], [4.01, 6.145, 9.866], [8.856, 1.3, 9.866], [8.856, 6.145, 9.866], [0.836, 3.546, 9.866], [0.836, 8.392, 9.866], [5.682, 3.546, 9.866], [5.682, 8.392, 9.866], [1.59, 1.316, 10.793], [1.589, 6.17, 10.831], [6.413, 1.298, 10.777], [6.434, 6.155, 10.793], [3.253, 3.53, 10.793], [3.255, 8.364, 10.829], [8.124, 3.548, 10.781], [8.103, 8.381, 10.791], [9.702, 2.45, 11.641], [9.697, 7.291, 11.659], [4.835, 2.397, 11.639], [4.837, 7.242, 11.656], [2.402, 9.682, 11.649], [2.437, 4.851, 11.652], [7.234, 9.678, 11.629], [7.305, 4.86, 11.635], [3.726, 0.802, 12.485], [3.781, 5.655, 12.453], [8.513, 0.898, 12.446], [8.602, 5.713, 12.493], [1.116, 4.042, 12.493], [1.06, 8.879, 12.452], [6.023, 3.95, 12.45], [5.932, 8.824, 12.481], [1.134, 1.588, 13.435], [1.223, 6.428, 13.694], [5.964, 1.536, 13.456], [6.012, 6.379, 13.415], [3.712, 3.251, 13.433], [3.614, 8.104, 13.692], [8.568, 3.315, 13.467], [8.518, 8.159, 13.41], [9.615, 9.764, 14.154], [9.752, 4.884, 14.278], [4.789, 9.644, 14.25], [4.91, 4.777, 14.154], [2.425, 2.417, 14.351], [2.415, 7.268, 14.824], [7.261, 2.43, 14.28], [7.269, 7.267, 14.289], [1.487, 3.672, 15.142], [1.257, 8.728, 15.112], [6.314, 3.638, 15.149], [6.329, 8.518, 15.095], [3.38, 1.162, 15.13], [3.575, 5.811, 15.117], [8.199, 1.208, 15.135], [8.205, 6.025, 15.112], [15.781, 8.088, 17.197], [9.899, 8.881, 17.066], [7.623, 10.343, 17.198], [13.604, 9.599, 17.064], [11.335, 11.11, 17.251], [9.13, 12.616, 17.212], [6.889, 14.088, 17.191], [15.065, 11.826, 17.215], [12.839, 13.324, 17.222], [10.583, 14.845, 17.081], [8.416, 6.657, 17.19], [14.308, 15.546, 17.069], [12.112, 7.364, 17.225], [6.475, 6.25, 19.166], [10.231, 6.989, 19.196], [8.024, 8.478, 19.167], [13.972, 7.762, 19.188], [11.732, 9.228, 19.21], [9.493, 10.709, 19.204], [7.253, 12.219, 19.21], [15.469, 9.975, 19.198], [13.227, 11.458, 19.211], [10.97, 12.98, 19.215], [8.73, 14.463, 19.203], [14.696, 13.718, 19.198], [12.47, 15.205, 19.209], [15.826, 8.116, 21.21], [9.862, 8.862, 21.21], [7.626, 10.353, 21.21], [13.59, 9.607, 21.21], [11.353, 11.098, 21.21], [9.117, 12.589, 21.21], [6.88, 14.08, 21.21], [15.08, 11.844, 21.21], [12.844, 13.335, 21.21], [10.608, 14.826, 21.21], [8.371, 6.626, 21.21], [14.335, 15.571, 21.21], [12.098, 7.371, 21.21], [6.507, 6.253, 23.156], [10.235, 6.998, 23.156], [7.998, 8.489, 23.156], [13.962, 7.744, 23.156], [11.726, 9.235, 23.156], [9.489, 10.726, 23.156], [7.253, 12.217, 23.156], [15.453, 9.98, 23.156], [13.217, 11.471, 23.156], [10.98, 12.962, 23.156], [8.744, 14.453, 23.156], [14.708, 13.708, 23.156], [12.471, 15.199, 23.156]]}, "run_times": ["search of a film's placings with PET-MAD (148 atoms): 162 s on 16 vCPUs (AMD EPYC).", "r²SCAN+rVV10 relaxation of a slab, 5 runs (52 to 148 atoms): 47 to 1,023 s each on 16 vCPUs (AMD EPYC, Intel Xeon).", "r²SCAN+rVV10 levels of a slab (148 atoms): 169 s on 16 vCPUs (AMD EPYC)."]}